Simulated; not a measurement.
{"formula": "FeOTe", "space_group": "Pmma", "property": "magnetic moments under pressure", "method": {"name": "r²SCAN+rVV10, from cells of slightly less and more volume with the shape and atoms relaxed, at 0 K", "program": "dft", "known_error": "In our tests of r²SCAN on three strongly magnetic metals, the net moment's fall with pressure was within 12% of the measured one in two of them, but three times too small in YFe₂, and in 29 crystals whose d ln m/d ln V was 1 or more, another meta-GGA found no magnetic order in half, and typically differed by a factor of two in the rest."}, "notes": ["The values leave out spin–orbit coupling.", "The remaining notes are on the crystal's structure and ground state.", "Without a U, r²SCAN+rVV10 can turn an insulating oxide or halide with moments into a metal.", "r²SCAN+rVV10 can give a metal moments that are too large, or that the real one lacks, and can choose the wrong order."], "caution": "The crystal's structure or ground state is in some doubt; see the notes after the results.", "structure": {"cell": {"a": 4.439, "b": 5.799, "c": 3.898}, "sites": [["Fe", "2e", 0.25, 0, 0.2469], ["O", "2e", 0.25, 0, 0.7474], ["Te", "2f", 0.25, 0.5, 0.2504]], "relaxed_in": "r²SCAN+rVV10", "starting_structure": "a calculated one, made by putting other elements into a structure from the Materials Project or the Crystallography Open Database and relaxing it with the learned potential PET-OMat"}, "values": {"log_moment_slope_with_log_volume": 0.09, "hydrostatic_bulk_modulus_GPa": 83.7}, "ground_state": {"method": "r²SCAN+rVV10", "program": "dft", "energy_above_hull_meV_per_atom": 217, "magnetic_order": "antiferromagnetic", "kind_of_order_is_decided_in_this_method": false}, "notes_on_the_results": {"notes": ["With 2% less and more volume (steps of 0.02 in ln V), and the shape and atoms relaxed, in the same magnetic order, the pressure changes by +1.78 and −1.57 GPa, which is a bulk modulus of 83.7 GPa. Each 1% of volume changes a by 0.44%, b by 0.61% and c by −0.04%.", "The integral of the spin density's size, which is 1.34 μB per atom, changes by −0.20% when squeezed and by +0.16% when stretched, so d ln m/d ln V is 0.09.", "The remaining notes are on the crystal's structure and ground state.", "The crystal's structure is within 0.1 Å of space group Cmmm.", "The crystal's relaxation began in space group P4/nmm with 6 atoms in the primitive cell, and didn't keep that symmetry.", "Another structure of this formula, one from Alexandria in space group Pm, lies 73 meV per atom below the crystal.", "Against the structure on which the magnetic orders were first compared, the lowest one's relaxation strains the crystal by up to 7.1%.", "The magnetic order is in doubt, since the runs that ranked the orders may have filled the orbitals differently."]}, "run_times": {"this_property": ["r²SCAN+rVV10 relaxation in a fixed cell, 9 runs (12 atoms, 480 k-points, spin-polarised): from 27 s (2 steps) to 53 s (4 steps) on 16 vCPUs (AMD EPYC), summing to 5.8 min."]}}